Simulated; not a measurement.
{"series": "Core levels of the products of the adsorption of GaMe3 on the bare (110) faces of zinc-blende semiconductors", "what_changes": "the compound", "about": "These values are gathered from the members' own records, and the series may have further members that aren't given here. A pair of members is compared in the methods that have both. The methods disagree on it if two put it in opposite orders, each by more than any stated margin, and it's otherwise too close to tell if one is within that margin. Signs are counted likewise. A percentage is null where the mean size is within the margin. Agreement between methods doesn't show that they're right.", "quantities": [{"quantity": "Ga 2p3/2 binding energy from the clean face's vacuum level, in eV", "methods_and_checks": ["Plane-wave PAW DFT in VASP 6.6.1, as the difference of total energies with and without a core hole, corrected on a surface for the hole's periodic images. Each functional takes the same structure, which r²SCAN+rVV10 in our DFT code relaxed, mostly from a learned potential's proposal. Each element's binding energies are tied to one measured line, so the functionals' agreement on their size shows little, and it's their changes between members that test them. The runs have a frozen core, and on our test molecules r²SCAN's 2p shifts of Al, Si, P and S were on average 6 to 7% larger than all-electron PySCF's, by up to 0.6 eV, and some metals' were off by as large a share or more. A small shift whose initial- and final-state parts nearly cancel can be off by a larger one. A member with unlike atoms of an element gives the sort that its note names. Unless the quantity names an element, that atom can be of another element from one member to the next, as the one that binds comes first. Outside metals each face has its own zero, its vacuum level, so a change of binding energy between faces includes that of their potentials, and spectra wouldn't show it as it stands. Members can differ in their site and coverage, and their own records have the known errors."], "members": [{"member": "bare GaAs(110)", "note": "2p3/2 of Ga in C2H6Ga, bonded to 2 C, and to As of the surface; its sort is unchecked against measurements", "r²SCAN": 1122.4, "HSE06": 1122.42, "PBEsol": 1122.18}, {"member": "bare InP(110)", "note": "2p3/2 of Ga in C2H6Ga, bonded to 2 C, and to P of the surface; its sort is unchecked against measurements", "r²SCAN": 1122.43, "HSE06": 1122.44, "PBEsol": 1122.22}, {"member": "bare In₀.₅Ga₀.₅As(110)", "note": "2p3/2 of Ga in C2H6Ga, bonded to 2 C, and to As of the surface; its sort is unchecked against measurements", "r²SCAN": 1122.29, "HSE06": 1122.31, "PBEsol": 1122.06}], "agreement": {"margin": 0.1, "all methods": {"on_each_member's_sign": {"agree": 3, "disagree": 0}, "on_each_pair's_order": {"agree": 2, "disagree": 0, "too_close_to_tell": 1}}, "HSE06 against r²SCAN": {"on_each_member's_sign": {"agree": 3, "disagree": 0}, "on_each_pair's_order": {"agree": 2, "disagree": 0, "too_close_to_tell": 1}, "mean_difference": 0.0167, "mean_absolute_difference_as_percent_of_the_mean_size": 0.0, "mean_absolute_difference_in_changes_between_members_as_percent_of_their_mean_size": null}, "PBEsol against r²SCAN": {"on_each_member's_sign": {"agree": 3, "disagree": 0}, "on_each_pair's_order": {"agree": 2, "disagree": 0, "too_close_to_tell": 1}, "mean_difference": -0.22, "mean_absolute_difference_as_percent_of_the_mean_size": 0.0, "mean_absolute_difference_in_changes_between_members_as_percent_of_their_mean_size": null}}}, {"quantity": "shift from free GaMe3's Ga bonded to 3 C, in eV", "methods_and_checks": ["Plane-wave PAW DFT in VASP 6.6.1, as the difference of total energies with and without a core hole, corrected on a surface for the hole's periodic images. Each functional takes the same structure, which r²SCAN+rVV10 in our DFT code relaxed, mostly from a learned potential's proposal. Each element's binding energies are tied to one measured line, so the functionals' agreement on their size shows little, and it's their changes between members that test them. The runs have a frozen core, and on our test molecules r²SCAN's 2p shifts of Al, Si, P and S were on average 6 to 7% larger than all-electron PySCF's, by up to 0.6 eV, and some metals' were off by as large a share or more. A small shift whose initial- and final-state parts nearly cancel can be off by a larger one. A member with unlike atoms of an element gives the sort that its note names. Unless the quantity names an element, that atom can be of another element from one member to the next, as the one that binds comes first. Outside metals each face has its own zero, its vacuum level, so a change of binding energy between faces includes that of their potentials, and spectra wouldn't show it as it stands. Members can differ in their site and coverage, and their own records have the known errors."], "members": [{"member": "bare GaAs(110)", "note": "2p3/2 of Ga in C2H6Ga, bonded to 2 C, and to As of the surface; counted from free GaMe3's Ga bonded to 3 C; its sort is unchecked against measurements", "r²SCAN": -0.76, "HSE06": -0.74, "PBEsol": -0.89}, {"member": "bare InP(110)", "note": "2p3/2 of Ga in C2H6Ga, bonded to 2 C, and to P of the surface; counted from free GaMe3's Ga bonded to 3 C; its sort is unchecked against measurements", "r²SCAN": -0.73, "HSE06": -0.72, "PBEsol": -0.86}, {"member": "bare In₀.₅Ga₀.₅As(110)", "note": "2p3/2 of Ga in C2H6Ga, bonded to 2 C, and to As of the surface; counted from free GaMe3's Ga bonded to 3 C; its sort is unchecked against measurements", "r²SCAN": -0.87, "HSE06": -0.85, "PBEsol": -1.01}], "agreement": {"margin": 0.1, "all methods": {"on_each_member's_sign": {"agree": 3, "disagree": 0}, "on_each_pair's_order": {"agree": 2, "disagree": 0, "too_close_to_tell": 1}}, "HSE06 against r²SCAN": {"on_each_member's_sign": {"agree": 3, "disagree": 0}, "on_each_pair's_order": {"agree": 2, "disagree": 0, "too_close_to_tell": 1}, "mean_difference": 0.0167, "mean_absolute_difference_as_percent_of_the_mean_size": 2.1, "mean_absolute_difference_in_changes_between_members_as_percent_of_their_mean_size": null}, "PBEsol against r²SCAN": {"on_each_member's_sign": {"agree": 3, "disagree": 0}, "on_each_pair's_order": {"agree": 2, "disagree": 0, "too_close_to_tell": 1}, "mean_difference": -0.133, "mean_absolute_difference_as_percent_of_the_mean_size": 16.9, "mean_absolute_difference_in_changes_between_members_as_percent_of_their_mean_size": null}}}, {"quantity": "C 1s binding energy from the clean face's vacuum level, in eV", "methods_and_checks": ["Plane-wave PAW DFT in VASP 6.6.1, as the difference of total energies with and without a core hole, corrected on a surface for the hole's periodic images. Each functional takes the same structure, which r²SCAN+rVV10 in our DFT code relaxed, mostly from a learned potential's proposal. Each element's binding energies are tied to one measured line, so the functionals' agreement on their size shows little, and it's their changes between members that test them. The runs have a frozen core, and on our test molecules r²SCAN's 2p shifts of Al, Si, P and S were on average 6 to 7% larger than all-electron PySCF's, by up to 0.6 eV, and some metals' were off by as large a share or more. A small shift whose initial- and final-state parts nearly cancel can be off by a larger one. A member with unlike atoms of an element gives the sort that its note names. Unless the quantity names an element, that atom can be of another element from one member to the next, as the one that binds comes first. Outside metals each face has its own zero, its vacuum level, so a change of binding energy between faces includes that of their potentials, and spectra wouldn't show it as it stands. Members can differ in their site and coverage, and their own records have the known errors."], "members": [{"member": "bare GaAs(110)", "note": "1s of C in CH3, bonded to 3 H, and to Ga of the surface; its sort is unchecked against measurements", "r²SCAN": 288.03, "HSE06": 288.01, "PBEsol": 288.11}, {"member": "bare InP(110)", "note": "1s of C in CH3, bonded to 3 H, and to In of the surface; its sort is unchecked against measurements", "r²SCAN": 287.89, "HSE06": 287.88, "PBEsol": 288.0}, {"member": "bare In₀.₅Ga₀.₅As(110)", "note": "1s of C in CH3, bonded to 3 H, and to Ga of the surface; its sort is unchecked against measurements", "r²SCAN": 287.94, "HSE06": 287.93, "PBEsol": 288.01}], "agreement": {"margin": 0.1, "all methods": {"on_each_member's_sign": {"agree": 3, "disagree": 0}, "on_each_pair's_order": {"agree": 1, "disagree": 0, "too_close_to_tell": 2}}, "HSE06 against r²SCAN": {"on_each_member's_sign": {"agree": 3, "disagree": 0}, "on_each_pair's_order": {"agree": 1, "disagree": 0, "too_close_to_tell": 2}, "mean_difference": -0.0133, "mean_absolute_difference_as_percent_of_the_mean_size": 0.0, "mean_absolute_difference_in_changes_between_members_as_percent_of_their_mean_size": null}, "PBEsol against r²SCAN": {"on_each_member's_sign": {"agree": 3, "disagree": 0}, "on_each_pair's_order": {"agree": 1, "disagree": 0, "too_close_to_tell": 2}, "mean_difference": 0.0867, "mean_absolute_difference_as_percent_of_the_mean_size": 0.0, "mean_absolute_difference_in_changes_between_members_as_percent_of_their_mean_size": null}}}, {"quantity": "shift from free GaMe3's C bonded to 3 H and Ga, in eV", "methods_and_checks": ["Plane-wave PAW DFT in VASP 6.6.1, as the difference of total energies with and without a core hole, corrected on a surface for the hole's periodic images. Each functional takes the same structure, which r²SCAN+rVV10 in our DFT code relaxed, mostly from a learned potential's proposal. Each element's binding energies are tied to one measured line, so the functionals' agreement on their size shows little, and it's their changes between members that test them. The runs have a frozen core, and on our test molecules r²SCAN's 2p shifts of Al, Si, P and S were on average 6 to 7% larger than all-electron PySCF's, by up to 0.6 eV, and some metals' were off by as large a share or more. A small shift whose initial- and final-state parts nearly cancel can be off by a larger one. A member with unlike atoms of an element gives the sort that its note names. Unless the quantity names an element, that atom can be of another element from one member to the next, as the one that binds comes first. Outside metals each face has its own zero, its vacuum level, so a change of binding energy between faces includes that of their potentials, and spectra wouldn't show it as it stands. Members can differ in their site and coverage, and their own records have the known errors."], "members": [{"member": "bare GaAs(110)", "note": "1s of C in CH3, bonded to 3 H, and to Ga of the surface; counted from free GaMe3's C bonded to 3 H and Ga; its sort is unchecked against measurements", "r²SCAN": -1.55, "HSE06": -1.58, "PBEsol": -1.57}, {"member": "bare InP(110)", "note": "1s of C in CH3, bonded to 3 H, and to In of the surface; counted from free GaMe3's C bonded to 3 H and Ga; its sort is unchecked against measurements", "r²SCAN": -1.69, "HSE06": -1.72, "PBEsol": -1.68}, {"member": "bare In₀.₅Ga₀.₅As(110)", "note": "1s of C in CH3, bonded to 3 H, and to Ga of the surface; counted from free GaMe3's C bonded to 3 H and Ga; its sort is unchecked against measurements", "r²SCAN": -1.64, "HSE06": -1.67, "PBEsol": -1.66}], "agreement": {"margin": 0.1, "all methods": {"on_each_member's_sign": {"agree": 3, "disagree": 0}, "on_each_pair's_order": {"agree": 1, "disagree": 0, "too_close_to_tell": 2}}, "HSE06 against r²SCAN": {"on_each_member's_sign": {"agree": 3, "disagree": 0}, "on_each_pair's_order": {"agree": 1, "disagree": 0, "too_close_to_tell": 2}, "mean_difference": -0.03, "mean_absolute_difference_as_percent_of_the_mean_size": 1.8, "mean_absolute_difference_in_changes_between_members_as_percent_of_their_mean_size": null}, "PBEsol against r²SCAN": {"on_each_member's_sign": {"agree": 3, "disagree": 0}, "on_each_pair's_order": {"agree": 1, "disagree": 0, "too_close_to_tell": 2}, "mean_difference": -0.01, "mean_absolute_difference_as_percent_of_the_mean_size": 1.0, "mean_absolute_difference_in_changes_between_members_as_percent_of_their_mean_size": null}}}, {"quantity": "shift from the substrate's own line, of a surface atom that the species has changed, in eV", "methods_and_checks": ["Plane-wave PAW DFT in VASP 6.6.1, as the difference of total energies with and without a core hole, corrected on a surface for the hole's periodic images. Each functional takes the same structure, which r²SCAN+rVV10 in our DFT code relaxed, mostly from a learned potential's proposal. Each element's binding energies are tied to one measured line, so the functionals' agreement on their size shows little, and it's their changes between members that test them. The runs have a frozen core, and on our test molecules r²SCAN's 2p shifts of Al, Si, P and S were on average 6 to 7% larger than all-electron PySCF's, by up to 0.6 eV, and some metals' were off by as large a share or more. A small shift whose initial- and final-state parts nearly cancel can be off by a larger one. A member with unlike atoms of an element gives the sort that its note names. Unless the quantity names an element, that atom can be of another element from one member to the next, as the one that binds comes first. Outside metals each face has its own zero, its vacuum level, so a change of binding energy between faces includes that of their potentials, and spectra wouldn't show it as it stands. Members can differ in their site and coverage, and their own records have the known errors."], "members": [{"member": "bare GaAs(110)", "note": "2p3/2 of surface Ga bonded to 3 As, and to C of the species; its sort is unchecked against measurements", "r²SCAN": -0.4, "HSE06": -0.41, "PBEsol": -0.36}, {"member": "bare InP(110)", "note": "3d5/2 of surface In bonded to 3 P, and to C of the species; its sort is unchecked against measurements", "r²SCAN": -0.39, "HSE06": -0.4, "PBEsol": -0.34}, {"member": "bare In₀.₅Ga₀.₅As(110)", "note": "3d5/2 of surface As bonded to 2 Ga and In, and to Ga of the species; its sort is unchecked against measurements", "r²SCAN": 0.2, "HSE06": 0.21, "PBEsol": 0.18}], "agreement": {"margin": 0.1, "all methods": {"on_each_member's_sign": {"agree": 3, "disagree": 0}, "on_each_pair's_order": {"agree": 2, "disagree": 0, "too_close_to_tell": 1}}, "HSE06 against r²SCAN": {"on_each_member's_sign": {"agree": 3, "disagree": 0}, "on_each_pair's_order": {"agree": 2, "disagree": 0, "too_close_to_tell": 1}, "mean_difference": -0.00333, "mean_absolute_difference_as_percent_of_the_mean_size": 3.0, "mean_absolute_difference_in_changes_between_members_as_percent_of_their_mean_size": 3.3}, "PBEsol against r²SCAN": {"on_each_member's_sign": {"agree": 3, "disagree": 0}, "on_each_pair's_order": {"agree": 2, "disagree": 0, "too_close_to_tell": 1}, "mean_difference": 0.0233, "mean_absolute_difference_as_percent_of_the_mean_size": 11.1, "mean_absolute_difference_in_changes_between_members_as_percent_of_their_mean_size": 11.7}}}]}